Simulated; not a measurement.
{"formula": "Li2TaO3", "space_group": "Immm", "property": "surface energy and work function", "of": {"face": "(1 0 1)", "termination": "half a plane of TaO, with LiO at 0.89 Å beneath it as cut"}, "method": {"name": "r²SCAN on a slab", "program": "dft", "known_error": "In our r²SCAN tests, work functions were 0.2 eV too low on average and up to 0.7 (37 faces of 16 crystals), and five elements' mean surface energies within 21% of measurement; compounds' are untested."}, "notes": ["The surface stress is rough: in our test on one face of a metal, it went from 0.8 to 1.9 N/m with the mesh and the thickness.", "The cut leaves half of one plane on each side, and a face that ends in a whole plane can have very different values.", "The cut breaks 20.1 Li–O (2.02 to 2.31 Å) and 10.0 Ta–O (2.10 Å) bonds per nm², for the two new faces together.", "The slab is bare and stoichiometric. A learned potential (PET-OMat) chose its cut and starting positions, from which r²SCAN relaxed it, with its middle held. A reconstruction may have been missed, and no other thickness was tried.", "The values leave out spin–orbit coupling."], "caution": "Some of these results are doubtful; see the notes after them.", "values": {"surface_energy_J_per_m2": 1.0, "work_function_eV": 2.83, "tensile_surface_stress_averaged_over_directions_N_per_m": 0.6, "outer_atoms_move_out_from_slab_middle_A": {"Ta": -0.27, "O": -0.09}}, "structure": {"cell": {"a": 2.863, "b": 3.998, "c": 9.543}, "sites": [["Li", "4i", 0, 0, 0.3101], ["Ta", "2a", 0, 0, 0], ["O", "2d", 0.5, 0, 0.5], ["O", "4j", 0.5, 0, 0.1607]], "relaxed_in": "r²SCAN", "starting_structure": "a calculated one from the Alexandria database", "slab": {"atoms": 60, "thickness_A": 13.7, "surface_cell": {"a": 4.0, "b": 9.96, "gamma": 90.0}}}, "ground_state": {"method": "r²SCAN", "program": "dft", "energy_above_hull_meV_per_atom": 100, "magnetic_order": "none"}, "notes_on_the_results": {"notes": ["Relaxed in a learned potential, the crystal itself gains a little by distorting, which may have lowered this surface energy by up to 0.04 J/m².", "Another cut of this face gives 0.99 J/m², as the mean of its two sides."]}, "run_times": {"this_property": ["The learned potential PET-OMat, first guess at the structure, which DFT may not use (6 atoms): 11 s on 4 vCPUs (AMD EPYC).", "The learned potential PET-OMat, screening and relaxations of candidate slabs, 3 runs (at most 112 atoms): from 30 s (1 face) to 3.5 min (14 faces) on 16 vCPUs, summing to 5.1 min.", "r²SCAN relaxation in a fixed cell, 3 runs (cell with vacuum): from 53 s (30 atoms, 100 k-points, 7 steps) to 67 s (42 atoms, 50 k-points, 9 steps) on 16 vCPUs (AMD EPYC), summing to 3.0 min.", "r²SCAN relaxation in a fixed cell (18 atoms, 130 k-points, cell with vacuum, 6 steps): 49 s on 4 vCPUs (AMD EPYC).", "r²SCAN single point, 3 runs (cell with vacuum): from 39 s (30 atoms, 196 k-points) to 74 s (42 atoms, 98 k-points) on 16 vCPUs, summing to 2.6 min.", "r²SCAN single point (6 atoms, 4,018 k-points): 3 s on one H100 GPU.", "r²SCAN single point, 4 runs: from 25 s (18 atoms, 266 k-points, cell with vacuum) to 43 s (12 atoms, 2,016 k-points) on 4 vCPUs, summing to 2.3 min.", "Together these used 3.1 vCPU-hours and 3 s of an H100.", "These runs were for 4 cuts of its faces together."]}}